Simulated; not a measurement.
{"step": "SiHCl3* → SiHCl2* + Cl*", "face": "NiSi₂(111)", "about": "Part of a network of reactions for the thermal atomic layer deposition of NiSi2 on itself. The slab was cut from the crystal at rev-vdW-DF2's lattice (a = 5.437 Å), and is 10.9 Å thick, with its lowest 50% of atoms held and Si outermost. In rev-vdW-DF2 it had the lowest surface energy of 18 endings of 9 low-index faces that aren't polar, each in its smallest cell, at chemical potentials midway between those of the film's equilibria with its two neighbouring solids. In rev-vdW-DF2's tests of this slab with Cl, CO and an adatom, a finer k-mesh than the energies' moved an energy of adsorption by up to 0.02 eV (2.5%), a wider cell (where the site was the same) by 0.009 eV (1.1%), and more held layers by 0.01 eV (1.2%), where the percentages are of those energies' mean size.", "method": "Plane-wave PAW DFT in our DFT code. rev-vdW-DF2 made the structures and vibrations, from starts that learned potentials proposed, and r²SCAN+rVV10, optB88-vdW and RPBE are single points on those structures. optB88-vdW is close kin to rev-vdW-DF2, so their agreement shows little, and RPBE has no dispersion, so it binds large fragments too weakly. A star marks what is adsorbed. Each fragment is alone in its cell on a clean face, where a film that grows is crowded and rough. Energies are electronic, with no zero-point energy unless they say so. The slab is Ni36Si72, with its lowest 54 atoms held, in a cell of 1.15 nm² by 30 Å, with a dipole correction. Its k-mesh is 2×2 shifted for structures and 3×3 shifted for energies, which are extrapolated from a Gaussian smearing of 0.2 eV. Each energy had a search for lower electronic states. rev-vdW-DF2's also tested for a magnet, and the other methods have spin only where it found one. Wavenumbers are with the slab held still, so by the reduced mass the stretch of a bond to one of its atoms is too low, by up to about half where that atom is much the lighter. Reactants and products are each at their lowest found, and apart, from runs that aren't among those timed here. For a metal complex that any cycle doses, a whole silane, H2, O2, O3 and N2O, that is only among the forms in which it lands from the gas. Free molecules and solids were relaxed in rev-vdW-DF2 too, in cells and meshes of their own, and each method has one cutoff for them and the slab. Atoms count as bonded within 1.22 times the sum of their covalent radii plus 0.1 Å, and hollows of different stacking aren't told apart.", "search": "The learned potential PET-MAD began 18 scans and 40 guesses with the bonds half made, and refined the lowest, which it also tried at 24 other places. Another learned potential climbed from 32 copies of the lowest tops. DFT tried 1 of the lowest paths, and a lower one may exist. Moves between sites and conformers are taken to be faster than the step. One calculator jumped between all these structures, which is the likely cause of any warning on its trajectory's energy.", "known_errors": ["Against 15 barriers of small molecules on Ru, Rh, Ir and NiAl, derived from measurements (three are those of functionals that match molecular beams, one of them RPBE), the mean absolute error was 0.41 eV (46% of the mean size) in rev-vdW-DF2, 0.50 (55%) in r²SCAN+rVV10, 0.35 (39%) in optB88-vdW and 0.16 (18%) in RPBE. On average rev-vdW-DF2 put the 7 from the gas 0.56 eV (77%) too low, the 5 splittings on the surface 0.29 eV (31%) too low and the 3 recombinations 0.28 eV (22%) too high. In rev-vdW-DF2, 29 differences between them of over 0.2 eV (0.87 on average) were 58% off, and 86% had the right sign. So rev-vdW-DF2 missed our pass mark (0.2 eV and 25%, with differences under 50% off and 85% right in sign). RPBE met it. Trends between faces are barely tested. No measured case had a halogen, a precursor or a large ligand, or was on Mo or a silicide.", "A random 162 steps were searched again on PET-MAD alone, about three times as hard and from another seed. In rev-vdW-DF2 its top was over 0.1 eV lower (about 14% of a typical barrier) in 24, and that much higher in 11. Only 10 of the lower ones were converged saddles that lead to the products, and those were at most 0.5 eV lower.", "As a test of the program alone, VASP made r²SCAN+rVV10 single points on the same structures for 1099 steps of smaller fragments without spin. Its barriers differed from our DFT code's by a mean 0.004 eV (0.6% of their mean size), and by at most 0.03."], "outcome": "The top is a saddle that was converged on DFT's forces, with a negative curvature along its mode. DFT relaxations from its two sides gave the structures before and after it. Those could stop at 0.05 eV/Å, so either may be a shelf and no true minimum.", "top_above_the_reactants_eV": {"rev-vdW-DF2": 0.49, "r²SCAN+rVV10": 0.64, "optB88-vdW": 0.49, "RPBE": 0.87, "range": "0.38 eV, 61% of their mean size (0.15 eV without RPBE)"}, "top_above_the_free_molecule_eV": {"rev-vdW-DF2": 0.1, "r²SCAN+rVV10": 0.23, "optB88-vdW": -0.01, "RPBE": 1.1, "range": "1.11 eV, 308% of their mean size (0.24 eV without RPBE)", "signs": "too near zero to tell"}, "reaction_energy_eV": {"rev-vdW-DF2": -0.91, "r²SCAN+rVV10": -1.03, "optB88-vdW": -0.9, "RPBE": -0.74, "range": "0.29 eV, 32% of their mean size (0.13 eV without RPBE)", "signs": "agree"}, "rates": {"about": "By transition-state theory, at kT/h over the highest in free energy of the top and the two sides, with no tunnelling, diffusion or count of equivalent paths. Where two fragments meet, a constant is per site, and is to be multiplied by both coverages. The adsorbate's atoms vibrate harmonically on a rigid slab, with imaginary modes and those under 50 cm⁻¹ raised to that, which understates the entropy of what is loosely bound.", "°C": [200, 300, 400], "forward": {"rev-vdW-DF2_zero_point_change_to_the_top_eV": -0.03, "rev-vdW-DF2_prefactor_over_the_top_at_300_°C_per_s": "1.4e+12", "log10_rate_constant_per_s": {"rev-vdW-DF2": [7.2, 8.1, 8.7], "r²SCAN+rVV10": [5.6, 6.8, 7.6], "optB88-vdW": [7.2, 8.1, 8.7], "RPBE": [3.1, 4.7, 5.9], "range": [4.1, 3.4, 2.8], "range_without_RPBE": [1.6, 1.3, 1.1]}}, "backward": {"rev-vdW-DF2_zero_point_change_to_the_top_eV": -0.01, "rev-vdW-DF2_prefactor_over_the_top_at_300_°C_per_s": "2.9e+12", "log10_rate_constant_per_s": {"rev-vdW-DF2": [-2.4, 0.2, 2.1], "r²SCAN+rVV10": [-5.2, -2.1, 0.1], "optB88-vdW": [-2.3, 0.3, 2.1], "RPBE": [-4.7, -1.7, 0.5], "range": [2.9, 2.4, 2.0], "range_without_RPBE": [2.9, 2.4, 2.0]}}, "from_the_gas": {"about": "Of an ideal gas that is trapped at every collision, and then either leaves or takes this step, on 15 sites a nm².", "collisions_per_site_and_s_at_10_Pa": [6900.0, 6300.0, 5800.0], "log10_chance_per_collision": {"rev-vdW-DF2": [-5.1, -4.8, -4.5], "r²SCAN+rVV10": [-6.5, -5.9, -5.5], "optB88-vdW": [-4.0, -3.8, -3.7], "RPBE": [-15.8, -13.6, -12.0], "range": [11.8, 9.8, 8.3], "range_without_RPBE": [2.5, 2.1, 1.8]}}}, "in_rev-vdW-DF2": {"apart": {"SiHCl3*": "no bond to the slab", "Cl*": "Cl to 1 Si", "SiHCl2*": "Si to 1 Si"}, "along_the_path": {"before": {"eV_against_the_top_on_the_structures_mesh": -0.01, "parting_Si2–Cl5_Å": 2.17, "bonded": "Si to 1 Si"}, "top": {"eV_against_the_top_on_the_structures_mesh": 0.0, "parting_Si2–Cl5_Å": 2.23, "bonded": "Si to 1 Si"}, "after": {"eV_against_the_top_on_the_structures_mesh": -1.39, "parting_Si2–Cl5_Å": 3.88, "bonded": "Si to 1 Si; Cl to 1 Si"}}, "at_the_top": {"bonds_to_the_slab_Å": {"Si2–Si(s)": [2.47]}, "own_bonds_Å": {"Cl1–Si2": 2.14, "Si2–H3": 1.48, "Si2–Cl4": 2.23, "Si2–Cl5": 2.23}, "bader_charge_e": -0.51, "bader_charges_e": {"Cl1": -0.73, "Si2": 2.23, "H3": -0.6, "Cl4": -0.7, "Cl5": -0.7}, "work_function_eV": {"clean": 4.74, "with_it": 5.55}, "largest_move_of_a_slab_atom_Å": 0.12, "wavenumbers_cm-1": "58i 18 41 44 78 107 127 131 202 322 350 428 784 906 2159", "structure_Å": "Cl1 0.00 0.00 2.67; Si2 1.85 1.08 2.60; H3 2.05 1.20 4.06; Cl4 3.65 -0.23 2.50; Cl5 1.60 3.29 2.50; Si(s) 1.87 1.08 0.12"}}, "notes": ["SiHCl3* is taken as it lands from the gas, with no full bond from its Si to the slab. A form with one may be much lower, and may be the one in which it lands on another face.", "In RPBE the reactant lies above the free molecule at this structure, so that method's rates here mean little."], "run_times": ["a search for a fragment's poses with the learned potential PET-MAD (113 atoms): 843 s on 16 vCPUs (Intel Xeon).", "a search for a step's saddles with the learned potential PET-MAD (113 atoms): 2,363 s on 16 vCPUs (AMD EPYC).", "rev-vdW-DF2 search for a saddle and its ends in our DFT code, with the learned potential PET-MAD choosing the steps (113 atoms): 519 s on 16 vCPUs (AMD EPYC).", "rev-vdW-DF2 relaxation of a slab in our DFT code (108 atoms): 33 s on 16 vCPUs (AMD EPYC).", "rev-vdW-DF2 single point on a slab in our DFT code, with a search for lower electronic states, 3 runs (108 to 113 atoms): 26 to 639 s each on 16 vCPUs (AMD EPYC, Intel Xeon).", "r²SCAN+rVV10 single point on a slab in our DFT code, with a search for lower electronic states, 2 runs (108 to 113 atoms): 154 to 301 s each on 16 vCPUs (AMD EPYC).", "optB88-vdW single point on a slab in our DFT code, with a search for lower electronic states, 2 runs (108 to 113 atoms): 47 to 77 s each on 16 vCPUs (AMD EPYC).", "RPBE single point on a slab in our DFT code, with a search for lower electronic states, 2 runs (108 to 113 atoms): 34 to 46 s each on 16 vCPUs (AMD EPYC).", "searches for saddles and their ends with a learned potential, and not DFT (113 atoms): 27 s on one shared H100.", "rev-vdW-DF2 force constants of an adsorbate by finite differences in our DFT code (113 atoms): 615 s on 16 vCPUs (AMD EPYC)."]}